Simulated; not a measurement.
{"formula": "Ag4(SO4)Te", "space_group": "P2_13", "property": "relaxed structure and formation energy", "method": {"name": "r²SCAN", "program": "dft", "known_error": "On oxides and halides in our tests, it missed measured formation enthalpies by 0.07 eV per atom and volumes by 1% on average. Its competing phases and elements may have used any of our builds. Put on one zero, their energies agreed within 0.13 meV per atom in nine of ten, but about one magnetic run in fifty ended in another state."}, "notes": ["The values with spin–orbit coupling rest on a further run, with no atom moved. All the others leave it out.", "The hull is built from a list of measured and predicted phases of these elements, in the same method. Most of those were relaxed by a learned potential and then loosely by DFT, which in a few left the potential's cell as it was.", "In our tests the cohesive energies of 22 transition metals missed by 0.4 eV per atom on average, and a compound carries its elements' errors in proportion.", "A label such as Ag1 counts that element's sites, in the structure's order.", "The formation energy is relative to fcc Ag, trigonal Te, orthorhombic S₈ and O₂ molecules.", "Our list of phases has no other structure of this formula, so none was compared.", "r²SCAN puts Cu's and Ag's filled d levels too high, so such a compound's gap is typically 0.8 to 1.5 eV too narrow, and can close."], "caution": "Some of these results are doubtful; see the notes after them.", "values": {"formation_energy_eV_per_atom": -0.754, "energy_above_hull_meV_per_atom": 0, "cohesive_energy_eV_per_atom": 3.56, "band_gap_eV": 1.26, "gap_is_direct": false, "least_direct_gap_eV": 1.35, "density_g_per_cm3": 6.51, "volume_Å3_per_atom": 16.7, "magnetic_order": "none", "formation_energy_with_spin_orbit_eV_per_atom": -0.75, "band_gap_with_spin_orbit_eV": 1.21, "least_direct_gap_with_spin_orbit_eV": 1.29, "dimensions_of_bonding": 3, "is_polar": false, "nearest_neighbours_Å": {"S–O": 1.47, "Ag–O": 2.39, "Ag–Te": 2.78}, "neighbours": {"Ag1": "3 O at 2.39 Å and 3 Ag at 2.81 Å", "Ag2": "3 O (1 at 2.44, 1 at 2.70 and 1 at 2.93 Å), 2 Te at 2.78 and 2.83 Å and 3 Ag (1 at 2.81 and 2 at 2.95 Å)", "Te": "6 Ag (3 at 2.78 and 3 at 2.83 Å)", "S": "4 O (1 at 1.47 and 3 at 1.49 Å)", "O1": "1 S at 1.47 Å and 3 Ag at 2.70 Å", "O2": "1 S at 1.49 Å and 3 Ag (1 at 2.39, 1 at 2.44 and 1 at 2.93 Å)"}, "shortest_distances_of_other_pairs_Å": {"Ag–S": 3.22}, "lowest_mixture_of_other_formulas": [{"formula": "Ag3SO4", "space_group": "Fm-3m", "share_of_atoms": 0.619, "formation_energy_eV_per_atom": -0.901, "structure_is_from": "our own calculations"}, {"formula": "Ag2Te", "space_group": "P2_1/c", "share_of_atoms": 0.223, "formation_energy_eV_per_atom": -0.103, "structure_is_from": "our own calculations"}, {"formula": "Te2SO7", "space_group": "Pmn2_1", "share_of_atoms": 0.129, "formation_energy_eV_per_atom": -1.214, "structure_is_from": "the Materials Project"}, {"formula": "Ag2S", "space_group": "Cmcm", "share_of_atoms": 0.029, "formation_energy_eV_per_atom": -0.125, "structure_is_from": "the Materials Project"}], "energy_above_that_mixture_meV_per_atom": -13}, "structure": {"cell": {"a": 8.741}, "sites": [["Ag", "4a", -0.0093, -0.0093, -0.0093], ["Ag", "12b", 0.0256, 0.0976, 0.2919], ["Te", "4a", 0.6791, 0.6791, 0.6791], ["S", "4a", 0.3737, 0.3737, 0.3737], ["O", "4a", 0.2769, 0.2769, 0.2769], ["O", "12b", 0.0395, 0.5127, 0.7799]], "relaxed_in": "r²SCAN", "before_relaxation": {"source": "a calculated one from the Materials Project", "space_group": "P2_13", "cell": {"a": 8.973}, "sites": [["Ag", "4a", 0, 0, 0], ["Ag", "12b", 0.0095, 0.1126, 0.2946], ["Te", "4a", 0.6559, 0.6559, 0.6559], ["S", "4a", 0.3568, 0.3568, 0.3568], ["O", "4a", 0.2612, 0.2612, 0.2612], ["O", "12b", 0.0248, 0.5697, 0.7636]]}}, "notes_on_the_results": {"notes": ["DFT reaches this structure both by itself and after a learned potential has taken the relaxation's first steps. No distortion of lower symmetry was looked for, except any that an order of spins or orbitals brings, so the crystal may be unstable against one.", "The crystal's relaxation moved far from the starting structure.", "Through its 3 O, Ag1 shares corners with 6 Ag (Ag–O–Ag 109 to 134°) and 3 S. Through its 2 Te and 3 O, Ag2 shares edges with 4 Ag and 1 S, and corners with 8 Ag (Ag–O/Te–Ag 105 to 134°) and 1 S. Through its 4 O, S shares edges with 3 Ag, and corners with 6 Ag.", "The relaxed crystal is itself among the listed phases, one from the Materials Project, and the Materials Project or the COD lists a sample in its space group.", "No moments survive from a start with parallel spins.", "The band gap is indirect, from a point near k = (0.4, 0, 0.12) to Γ. At their nearest, the two edges' k-points lie 0.30 Å⁻¹ apart. The least direct gap lies at Γ. Here k is in the reciprocal axes of the conventional cell."]}, "run_times": {"relaxation_and_ground_state": ["The learned potential PET-MAD, first guess at the structure, which DFT may not use (40 atoms): 23 s on 4 vCPUs (AMD EPYC).", "r²SCAN single point, 4 runs (40 atoms): from 24 s (3×3×3 k-mesh) to 1.8 min (3×3×3 k-mesh, spin-polarised) on 4 vCPUs (Intel Xeon), summing to 4.5 min.", "r²SCAN relaxation, 2 runs (40 atoms, 3×3×3 k-mesh): 1.8 min (7 steps) and 2.0 min (6 steps) on 4 vCPUs (Intel Xeon).", "r²SCAN single point with band energies (40 atoms, 3×3×3 k-mesh, bands at 32 k-points): 4 s on one H100 GPU.", "r²SCAN single point with band energies (40 atoms, 3×3×3 k-mesh, bands at 15 k-points): 17 s on 16 vCPUs (AMD EPYC).", "r²SCAN single point with band energies (40 atoms, 3×3×3 k-mesh, bands at 18 k-points): 81 s on 4 vCPUs (Intel Xeon 6975P-C).", "r²SCAN+SOC single point with band energies (40 atoms, 3×3×3 k-mesh, bands at 11 k-points): 2.6 min on 16 vCPUs (AMD EPYC).", "Together these used 86 vCPU-minutes and 4 s of an H100."]}}